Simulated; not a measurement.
{"material": "P6₃/mmc Ti₃Al(0001) on Pmmn Cu₃Al(001)", "family": "joints between two conductors", "design": {"substrate": "Cu3Al", "film": "Ti3Al", "fit": 1}, "method": "One abrupt interface between two stoichiometric slabs in vacuum, at 0 K, with the film strained to the substrate. Indices are on the axes of each space group's standard setting. Each crystal was relaxed beforehand in r²SCAN+rVV10 in VASP. The learned potential PET-MAD ranked its faces and endings, and with D3 chose the arrangement, and but for magnetic metals and some other magnets set the film's thinning and inner displacements and each slab's far face, which DFT holds as they are. r²SCAN+rVV10 in our DFT code (PAW, 480 eV, dipole correction) relaxed up to 6 Å on each side of the interface, and the same atoms of each slab alone, for up to three pairs of endings. The values are those of the pair with the highest work of separation less the cost of its two cuts, which is the potential's less what the bare slabs gain in DFT.", "check_against_measurements": {"summary": "The works were compared with published values for 30 pairs. The 6 pairs of solid elements, whose values rest on estimated surface energies, were 0.27 J/m² off (root mean square), but the 24 of a metal on a carbide, nitride or boride, mostly measured as liquid drops and then raised by 28% (the median by which the solid metals' calculated surface energies exceed their liquids' measured surface tensions), were 1.3 J/m² too high on average, and their differences hardly beat predicting none (1.15 against 1.26 J/m²). The work functions of 41 faces, nearly all of elements, were 0.31 eV off, and 0.11 eV too low on average. Works between other compounds, and the distance, are unchecked. About a fifth of the library was added after this comparison: most of its magnets, ordered alloys and semimetals, every crystal of over 24 atoms, and those with Pr, Nd or a noble gas.", "properties": {"work of separation": {"bar": "missed, with an error in a change of 1.18 J/m², against a bar of 0.45 and 1.44 for predicting no change", "least_change_taken_as_resolved": "1.45 J/m²"}, "contact potential": {"bar": "missed, with an error in a change of 0.41 eV, against a bar of 0.30 and 0.82 for predicting no change", "least_change_taken_as_resolved": "0.45 eV"}}}, "warnings": ["Nothing tests whether the two crystals would react, or whether this interface could be grown. Other faces, endings or oxygen contents can give very different values."], "substrate": {"formula": "Cu3Al", "space_group": "Pmmn", "lattice_lengths_A": [4.175, 5.096, 4.498], "face": "(001)", "cells_in_the_ending": 1, "outer_planes_before_relaxing": "Cu₂, CuAl at 0.8 Å, CuAl at 2.3 Å", "bare_work_function_eV": 4.85}, "film": {"formula": "Ti3Al", "space_group": "P6_3/mmc", "lattice_lengths_A": [5.74, 5.74, 4.624], "face": "(0001)", "cells_in_the_ending": 1, "outer_planes_before_relaxing": "Ti₃Al, Ti₃Al at 2.3 Å", "note": "The lattice lengths are the unstrained crystal's, and the bare levels the strained film's.", "bare_work_function_eV": 4.37}, "fit": "3 cells of Ti₃Al(0001) on 4 of Cu₃Al(001), with [01-10] along [210], in 85.1 Å² and 156 atoms; the film is strained by +2.5% and −3.0% in the plane and +0.1% along its normal", "values": {"work_of_separation_J_per_m2": 3.73, "shortest_distance_across_A": 2.48, "contact_potential_eV": -0.48}, "standard_errors": {"work_of_separation_J_per_m2": 0.04, "contact_potential_eV": 0.17, "shortest_distance_across_A": 0.01}, "definitions": {"work_of_separation_J_per_m2": "The energy to part the interface into two relaxed slabs, with the film still strained.", "shortest_distance_across_A": "The shortest distance between an atom of the substrate and one of the film.", "contact_potential_eV": "The film's work function less the substrate's, on the bare faces that join.", "standard_errors": "Rough allowances for tied endings, a field in a slab, charge in r²SCAN's bands or a semimetal's gap on the k-mesh. They aren't statistical, and leave out the method's own error."}, "search": ["the learned potential PET-MAD, with D3's dispersion, relaxed 32 placings of 2 pairs of endings, and has a work of separation of 4.07 J/m² for this one", "Cu₃Al ends, before relaxing and in one cell of its face, in Cu₂, CuAl at 0.8 Å, CuAl at 2.3 Å", "Ti₃Al ends, before relaxing and in one cell of its face, in Ti₃Al, Ti₃Al at 2.3 Å"], "other_endings": ["in the same DFT with Cu₃Al ending in CuAl, Cu₂ at 0.8 Å, Cu₂ at 2.2 Å, which ranks 0.10 J/m² behind: contact potential −0.14 eV and work of separation 3.65 J/m² (its joined cell's furthest atom, of Al, moved 0.22 Å)", "another pair of endings ties with the first, in this ranking or in the potential's alone, so its values could have come first"], "bonding": "shortest distance across 2.48 Å (Al–Cu, the film's atom first); contacts within 1.17 times their covalent radii and 0.7 Å of both atoms' shortest: Al–Cu 8.2 per nm² at 2.48–2.83 Å, Ti–Cu 31.7 per nm² at 2.56–3.16 Å, Ti–Al 7.0 per nm² at 2.73–3.08 Å", "structure": {"cell_A": [[8.35, 5.096, 0.0], [-8.35, 5.096, 0.0], [0.0, 0.0, 36.0]], "symbols": "Cu Cu Cu Al Al Cu Cu Cu Cu Cu Cu Al Al Cu Cu Cu Cu Cu Cu Al Al Cu Cu Cu Cu Cu Cu Al Al Cu Cu Cu Cu Cu Cu Al Al Cu Cu Cu Cu Cu Cu Al Al Cu Cu Cu Cu Cu Cu Al Al Cu Cu Cu Cu Cu Cu Al Al Cu Cu Cu Cu Cu Cu Al Al Cu Cu Cu Cu Cu Cu Al Al Cu Cu Cu Cu Cu Cu Al Al Cu Cu Cu Cu Cu Cu Al Al Cu Cu Cu Ti Ti Ti Al Ti Ti Ti Al Ti Ti Ti Al Ti Ti Ti Al Ti Ti Ti Al Ti Ti Ti Al Ti Ti Ti Al Ti Ti Ti Al Ti Ti Ti Al Ti Ti Ti Al Ti Ti Ti Al Ti Ti Ti Al Ti Ti Ti Al Ti Ti Ti Al Ti Ti Ti Al", "substrate_atoms": 96, "positions_from_the_learned_potential_A": [[-2.09, 6.36, 6.54], [6.26, 3.83, 6.54], [-4.18, 5.09, 7.14], [4.17, 2.55, 7.06], [-2.09, 5.1, 8.69], [-2.09, 7.64, 8.7], [-4.18, 6.38, 9.39], [4.17, 3.81, 9.39], [-2.09, 6.37, 10.87], [-2.09, 8.92, 10.87], [-4.18, 5.1, 11.6], [4.18, 2.55, 11.61], [-2.09, 5.1, 13.07], [-2.09, 7.64, 13.08], [-4.17, 6.37, 13.8], [4.18, 3.82, 13.8], [-2.09, 6.38, 15.28], [-2.09, 8.91, 15.28], [-4.2, 5.1, 15.97], [-4.16, 7.65, 16.0], [-2.09, 5.1, 17.38], [-2.09, 7.65, 17.78], [-4.16, 6.36, 18.18], [4.17, 3.82, 18.19], [-6.26, 6.36, 6.54], [2.09, 3.83, 6.54], [-0.0, 10.19, 7.14], [-0.0, 2.55, 7.06], [-6.26, 5.1, 8.69], [2.09, 2.55, 8.7], [-0.0, 1.28, 9.39], [-0.0, 3.81, 9.39], [2.09, 1.28, 10.87], [2.09, 3.82, 10.87], [0.0, 0.0, 11.6], [0.0, 2.55, 11.61], [-6.26, 5.1, 13.07], [2.09, 2.55, 13.08], [-0.0, 1.27, 13.8], [-0.0, 3.83, 13.8], [-6.26, 6.37, 15.26], [2.09, 3.83, 15.27], [-8.32, 5.1, 15.97], [-0.02, 2.55, 16.0], [-6.26, 5.13, 17.62], [2.09, 2.54, 17.44], [-0.02, 1.26, 18.18], [-0.0, 3.82, 18.19], [2.09, 6.36, 6.54], [-6.26, 3.83, 6.54], [-0.0, 5.09, 7.14], [-0.0, 7.64, 7.06], [2.09, 5.1, 8.69], [2.09, 7.64, 8.7], [-0.0, 6.38, 9.39], [-0.0, 8.91, 9.39], [2.09, 6.37, 10.87], [2.09, 8.92, 10.87], [0.0, 5.1, 11.6], [0.0, 7.64, 11.61], [2.09, 5.1, 13.07], [2.09, 7.64, 13.08], [0.0, 6.37, 13.81], [0.0, 8.92, 13.81], [2.09, 6.37, 15.32], [2.09, 8.91, 15.32], [0.03, 5.09, 15.98], [-0.02, 7.64, 16.01], [2.09, 5.06, 17.67], [2.09, 7.63, 17.53], [-0.03, 6.35, 18.17], [-0.0, 8.94, 18.16], [6.26, 6.36, 6.54], [-2.09, 3.83, 6.54], [4.18, 5.09, 7.14], [-4.18, 2.55, 7.06], [6.26, 5.1, 8.69], [-2.09, 2.55, 8.7], [4.18, 6.38, 9.39], [-4.18, 3.81, 9.39], [-2.09, 1.28, 10.87], [-2.09, 3.82, 10.87], [4.18, 5.1, 11.6], [-4.18, 2.55, 11.61], [6.26, 5.1, 13.07], [-2.09, 2.55, 13.08], [4.17, 6.37, 13.81], [-4.18, 3.82, 13.81], [-2.09, 1.28, 15.28], [-2.09, 3.81, 15.28], [4.14, 5.09, 15.98], [-4.15, 2.55, 16.01], [6.26, 5.09, 17.39], [-2.09, 2.56, 17.78], [4.2, 6.35, 18.17], [-4.17, 3.84, 18.16], [-2.16, 5.06, 29.36], [-3.48, 2.67, 29.35], [-4.81, 5.06, 29.36], [-0.7, 2.53, 29.46], [-2.09, 1.64, 27.13], [-0.7, 4.12, 27.12], [0.69, 1.64, 27.13], [-3.48, 4.22, 27.08], [-2.1, 5.1, 24.79], [-3.48, 2.63, 24.79], [-4.86, 5.1, 24.79], [-0.7, 2.53, 24.79], [-2.08, 1.6, 22.46], [-0.73, 4.11, 22.48], [0.71, 1.68, 22.47], [-3.48, 4.23, 22.5], [-2.11, 5.1, 20.1], [-3.47, 2.62, 20.29], [-4.9, 5.11, 20.32], [-0.71, 2.54, 20.2], [-7.73, 5.06, 29.36], [-0.7, 7.76, 29.35], [6.32, 5.06, 29.36], [2.08, 7.63, 29.46], [0.69, 6.74, 27.13], [-6.27, 4.12, 27.12], [3.48, 6.74, 27.13], [-0.7, 9.32, 27.08], [-7.66, 5.1, 24.79], [-0.7, 7.73, 24.79], [6.27, 5.1, 24.79], [2.09, 7.63, 24.79], [0.72, 6.76, 22.48], [-6.26, 4.09, 22.49], [3.45, 6.76, 22.47], [-0.7, 9.33, 22.5], [-7.63, 5.11, 20.32], [-0.71, 7.72, 20.29], [6.28, 5.1, 20.1], [2.08, 7.64, 20.06], [3.41, 5.06, 29.36], [2.08, 2.67, 29.35], [0.76, 5.06, 29.36], [-3.49, 7.63, 29.46], [-4.87, 6.74, 27.13], [4.87, 4.12, 27.12], [-2.09, 6.74, 27.13], [2.09, 4.22, 27.08], [3.47, 5.1, 24.79], [2.09, 2.63, 24.79], [0.7, 5.1, 24.79], [-3.48, 7.63, 24.79], [-4.9, 6.77, 22.46], [4.9, 4.11, 22.48], [-2.1, 6.7, 22.46], [2.09, 4.2, 22.5], [3.46, 5.1, 20.33], [2.08, 2.66, 20.04], [0.7, 5.1, 20.33], [-3.47, 7.64, 20.2]], "relaxed_positions_A": [[-2.09, 6.36, 6.54], [6.26, 3.83, 6.54], [-4.18, 5.09, 7.14], [4.17, 2.55, 7.06], [-2.09, 5.1, 8.69], [-2.09, 7.64, 8.7], [-4.18, 6.38, 9.39], [4.17, 3.81, 9.39], [-2.09, 6.37, 10.87], [-2.09, 8.92, 10.87], [-4.18, 5.1, 11.6], [4.18, 2.55, 11.61], [-2.09, 5.1, 13.07], [-2.09, 7.64, 13.08], [-4.17, 6.37, 13.82], [4.17, 3.83, 13.83], [-2.09, 6.38, 15.3], [-2.09, 8.91, 15.29], [-4.21, 5.1, 16.01], [-4.15, 7.65, 16.05], [-2.09, 5.09, 17.42], [-2.09, 7.65, 17.8], [-4.17, 6.36, 18.24], [4.18, 3.83, 18.26], [-6.26, 6.36, 6.54], [2.09, 3.83, 6.54], [0.0, 10.19, 7.14], [-0.0, 2.55, 7.06], [-6.26, 5.1, 8.69], [2.09, 2.55, 8.7], [0.0, 1.28, 9.39], [-0.0, 3.81, 9.39], [2.09, 1.28, 10.87], [2.09, 3.82, 10.87], [0.0, 0.0, 11.6], [0.0, 2.55, 11.61], [-6.26, 5.1, 13.07], [2.09, 2.55, 13.08], [-0.0, 1.27, 13.82], [0.0, 3.83, 13.83], [-6.26, 6.37, 15.29], [2.09, 3.82, 15.29], [-8.32, 5.1, 16.01], [-0.03, 2.55, 16.05], [-6.26, 5.12, 17.62], [2.09, 2.53, 17.47], [-0.01, 1.27, 18.25], [-0.0, 3.83, 18.26], [2.09, 6.36, 6.54], [-6.26, 3.83, 6.54], [0.0, 5.09, 7.14], [-0.0, 7.64, 7.06], [2.09, 5.1, 8.69], [2.09, 7.64, 8.7], [0.0, 6.38, 9.39], [-0.0, 8.91, 9.39], [2.09, 6.37, 10.87], [2.09, 8.92, 10.87], [0.0, 5.1, 11.6], [0.0, 7.64, 11.61], [2.09, 5.1, 13.07], [2.09, 7.64, 13.08], [0.0, 6.37, 13.84], [0.0, 8.92, 13.83], [2.09, 6.37, 15.35], [2.09, 8.9, 15.34], [0.04, 5.09, 16.02], [-0.03, 7.64, 16.05], [2.09, 5.05, 17.69], [2.09, 7.63, 17.59], [-0.03, 6.35, 18.22], [-0.0, 8.94, 18.22], [6.26, 6.36, 6.54], [-2.09, 3.83, 6.54], [4.18, 5.09, 7.14], [-4.18, 2.55, 7.06], [6.26, 5.1, 8.69], [-2.09, 2.55, 8.7], [4.18, 6.38, 9.39], [-4.18, 3.81, 9.39], [-2.09, 1.28, 10.87], [-2.09, 3.82, 10.87], [4.18, 5.1, 11.6], [-4.18, 2.55, 11.61], [6.26, 5.1, 13.07], [-2.09, 2.55, 13.08], [4.17, 6.37, 13.84], [-4.18, 3.83, 13.83], [-2.09, 1.28, 15.3], [-2.09, 3.81, 15.29], [4.14, 5.09, 16.02], [-4.14, 2.55, 16.05], [6.27, 5.09, 17.42], [-2.09, 2.55, 17.8], [4.21, 6.35, 18.22], [-4.17, 3.85, 18.22], [-2.16, 5.06, 29.43], [-3.49, 2.67, 29.42], [-4.81, 5.06, 29.42], [-0.7, 2.54, 29.52], [-2.09, 1.65, 27.2], [-0.7, 4.13, 27.19], [0.69, 1.65, 27.2], [-3.48, 4.23, 27.14], [-2.1, 5.11, 24.85], [-3.48, 2.64, 24.85], [-4.87, 5.11, 24.85], [-0.7, 2.54, 24.85], [-2.07, 1.57, 22.5], [-0.76, 4.11, 22.52], [0.73, 1.71, 22.52], [-3.47, 4.23, 22.57], [-2.13, 5.09, 20.14], [-3.46, 2.62, 20.35], [-4.9, 5.09, 20.38], [-0.71, 2.54, 20.27], [-7.73, 5.06, 29.43], [-0.7, 7.77, 29.42], [6.32, 5.06, 29.42], [2.08, 7.64, 29.52], [0.69, 6.74, 27.2], [-6.27, 4.13, 27.19], [3.47, 6.74, 27.2], [-0.7, 9.32, 27.14], [-7.66, 5.11, 24.85], [-0.7, 7.73, 24.85], [6.27, 5.11, 24.85], [2.08, 7.64, 24.85], [0.72, 6.78, 22.53], [-6.27, 4.09, 22.54], [3.45, 6.78, 22.53], [-0.71, 9.33, 22.57], [-7.63, 5.1, 20.38], [-0.72, 7.71, 20.35], [6.3, 5.09, 20.14], [2.08, 7.65, 20.13], [3.41, 5.06, 29.43], [2.08, 2.67, 29.42], [0.76, 5.06, 29.42], [-3.49, 7.64, 29.52], [-4.87, 6.74, 27.2], [4.87, 4.13, 27.19], [-2.09, 6.74, 27.2], [2.08, 4.23, 27.14], [3.47, 5.11, 24.85], [2.09, 2.64, 24.85], [0.7, 5.11, 24.85], [-3.48, 7.64, 24.85], [-4.91, 6.81, 22.52], [4.93, 4.11, 22.52], [-2.11, 6.66, 22.5], [2.08, 4.21, 22.57], [3.47, 5.13, 20.38], [2.09, 2.7, 20.12], [0.7, 5.13, 20.38], [-3.47, 7.64, 20.27]], "largest_force_eV_per_A": 0.015}, "run_times": ["structure search with the learned potential PET-MAD and D3 (156 atoms): 268 s on 16 vCPUs (Intel Xeon).", "r²SCAN+rVV10 relaxation of a slab in our DFT code, 5 runs (60 to 156 atoms): 55 to 331 s each on 16 vCPUs (AMD EPYC, Intel Xeon).", "r²SCAN+rVV10 single point of a slab in our DFT code, 5 runs (60 to 156 atoms): 26 to 443 s each on 16 vCPUs (AMD EPYC, Intel Xeon)."]}